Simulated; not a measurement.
{"formula": "Sr2Ta5O9", "space_group": "P4/mmm", "property": "orbital make-up of the electronic states", "method": {"name": "r²SCAN, with Löwdin's projections of the states", "program": "our DFT code", "known_error": "In our tests on 61 crystals, our DFT code and VASP agreed within 0.05 eV on a centre and 1 point on a share nine times in ten, but another choice of orbitals often changes a share by 10 to 60% of itself, and typically moves a centre by 0.1 eV, or by 0.3 for an early metal's d and 0.7 for a metal's p."}, "notes": ["Our DFT code projects the states on free atoms' orbitals, made orthogonal by Löwdin's method, and our own script averages over energy, so counts and shares are approximate.", "A shell's centre is the mean energy of the middle 80% of its filled states, over all its element's atoms, and its marks are the means around their 10% and 90% points. Its count includes its share of the bonds, so a formally empty shell has one too.", "What a shell has below the lowest energy that is counted, as in the 2s bands of N, O and F, is left out, so its count can be short.", "Energies are from the Fermi level, and states are counted down to −12 eV. A shell may have gaps between its marks, so its centre is a mean and needn't be a level. Weight in a distant band can pull a mark far out, and the centre too.", "Densities of states are of both spins, and are converged to about 5%, except beside narrow peaks and in dips. Those at the Fermi level are averaged over about 0.1 eV, so beside a steep edge they take in its tail.", "The rest of the states lies in shells that aren't named, such as most elements' outer s, or in no orbital, as between the atoms. Most metals' empty p shells aren't projected on, so their neighbours' counts and shares take in part of that weight.", "The empty d shell of Sr is projected on for the shares, and not for the counts.", "The d shell of Sr is wide enough to take in part of the neighbours' states, so its weight at the Fermi level can be too high.", "These states are calculated without spin–orbit coupling, which would split Ta 5d."], "structure": {"cell": {"a": 4.143, "c": 12.004}, "sites": [["Sr", "2g", 0, 0, 0.1714], ["Ta", "1c", 0.5, 0.5, 0], ["Ta", "2e", 0, 0.5, 0.5], ["Ta", "2h", 0.5, 0.5, 0.3366], ["O", "1b", 0, 0, 0.5], ["O", "2f", 0, 0.5, 0], ["O", "2h", 0.5, 0.5, 0.1617], ["O", "4i", 0, 0.5, 0.321]], "relaxed_in": "r²SCAN", "starting_structure": "a calculated one from the Open Quantum Materials Database"}, "values": {"filled_shells": {"Ta 5d": {"electrons_per_atom": 3.2, "centre_eV": -4.61, "lower_mark_eV": -8.6, "upper_mark_eV": -0.8}, "O 2p": {"electrons_per_atom": 5.0, "centre_eV": -6.7, "lower_mark_eV": -8.7, "upper_mark_eV": -4.9}}, "states_at_the_fermi_level_per_eV_per_atom": 0.13, "mean_states_per_eV_per_atom_in_ranges_from_the_fermi_level": {"−1.5 to 0 eV": 0.15, "−0.3 to 0 eV": 0.13, "0 to 0.3 eV": 0.14, "0 to 1.5 eV": 0.37}, "shares_at_the_fermi_level_percent": {"Ta 5d": 83, "O 2p": 11, "Sr 4d": 2, "the rest": 3}, "states_at_the_fermi_level_per_eV_per_atom_of_its_element": {"Sr 4d": 0.023, "Ta 5d": 0.34, "O 2p": 0.026}}, "ground_state": {"method": "r²SCAN", "program": "our DFT code", "energy_above_hull_meV_per_atom": 48, "magnetic_order": "none"}, "notes_on_the_results": {"notes": ["Within 1.5 eV of the Fermi level the density of states, per eV and atom and averaged over about 0.1 eV, is highest (0.56) at +1.20 eV. Within 1.5 eV of the Fermi level it is lowest (0.085) at −1.25 eV."]}, "run_times": {"this_property": ["Our DFT code, r²SCAN single point with density of states, 2 runs (16 atoms, 243 k-points, 1,536-point k-mesh for the density of states): 18 to 22 s each on 16 vCPUs (AMD EPYC).", "Of these, the runs added for the analysis of the shells (methods run: r²SCAN) used 4.8 vCPU-minutes.", "Of these, the runs added for the analysis of the Fermi level (methods run: r²SCAN) used 5.9 vCPU-minutes.", "A calculation may also rest on runs that weren't added for it."]}}